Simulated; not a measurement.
{"formula": "V4Fe5Al", "space_group": "P4/mmm", "property": "magnetocrystalline anisotropy and orbital moments", "method": {"name": "r²SCAN with spin–orbit coupling, in the projected form, by second variation, summed by tetrahedra", "program": "dft", "known_error": "On 20 ferromagnetic metals in our tests, given their measured structures and orders, it had the measured easy direction for 16 and the anisotropy constant within a factor of two for 10, but another order can reverse its sign. r²SCAN has no unique form for spins that can tilt. On 60 random magnets with small cells, in the DFT code but with smearing, older PAW data and coarser k-meshes, the spin–orbit part in its multicollinear form, which we trust less, differed from the projected form's by a median of 21%, and had the other sign for 6. In the projected form, second variation came within 10% of self-consistent runs for 56 of the 58 of those that had both."}, "notes": ["The anisotropy is for 0 K, and includes the dipolar energy. We haven't tested the orbital moments against measurements.", "The remaining notes are on the crystal's structure and ground state.", "r²SCAN puts the magnetic metals Cr, Fe and Co too low in energy beside many of their compounds, so one that has been made can seem unstable, most of all where that element is among its competing phases.", "r²SCAN can give a metal moments that are too large, or that the real one lacks, and can choose the wrong order."], "structure": {"cell": {"a": 2.911, "c": 14.496}, "sites": [["V", "2g", 0, 0, 0.1021], ["V", "2g", 0, 0, 0.3059], ["Fe", "1c", 0.5, 0.5, 0], ["Fe", "2h", 0.5, 0.5, 0.2029], ["Fe", "2h", 0.5, 0.5, 0.3966], ["Al", "1b", 0, 0, 0.5]], "relaxed_in": "r²SCAN", "starting_structure": "a calculated one from the Alexandria database"}, "values": {"anisotropy_constant_MJ_per_m3": -0.082, "anisotropy_energy_meV_per_magnetic_atom": -0.007, "easy_plane_at_right_angles_to": "c", "direction_is_clear_of_the_k_point_error": true, "orbital_moments_μB": {"spins along c": {"V1": -0.024, "V2": -0.016, "Fe1": 0.046, "Fe2": 0.043, "Fe3": 0.028}, "spins along a": {"V1": -0.023, "V2": -0.018, "Fe1": 0.043, "Fe2": 0.041, "Fe3": 0.032}}}, "ground_state": {"method": "r²SCAN", "program": "dft", "energy_above_hull_meV_per_atom": 77, "magnetic_order": "antiferromagnetic"}, "notes_on_the_results": {"notes": ["In the calculated order, spins are opposed in all of the Fe3–V2 pairs at 2.44 Å and in all of the Fe2–V1 pairs at 2.52 Å. An element's sites are numbered as they come in the structure. The real crystal's pattern can be another.", "Spin–orbit coupling is added to the collinear state by second variation. In r²SCAN the spin moments within atomic spheres are V1 ±1.30, V2 ±0.99, Fe1 ±2.39, Fe2 ±2.29, Fe3 ±1.47 μB. The magnetic atoms are taken to be those of V1, V2, Fe1, Fe2 and Fe3.", "The spins lie in the plane at right angles to c. Along c they cost 0.0070 meV per magnetic atom more, so K = −0.082 MJ/m³, to within about 0.038 from the k-points and how they are summed.", "In meV per magnetic atom, the energy along a less that along c is made of −0.0079 from spin–orbit coupling in second variation with smearing, +0.0065 from removing the smearing and −0.0056 from the dipolar fields between the atoms (without a sample's shape). Half the change in each element's spin–orbit energy is V +0.0009, Fe −0.0085, Al +0.0003. That splits what two elements cause together equally between them, and would add up to the first part if second order were exact. The shares leave out what removing the smearing adds, so they are at best a rough guide to which element causes the anisotropy.", "Orbital moments are means over a site's atoms, projected on orthogonalised (Löwdin) atomic orbitals, in second variation, and positive where parallel to the atom's spin.", "The dipolar part is summed over the spin density of the run without spin–orbit coupling. It leaves out each atom's field on itself, taking an atom to be all the points that lie nearest to it. With touching spheres as the atoms, it would be −0.0053 meV per magnetic atom, in place of −0.0056.", "In its projected form, r²SCAN sees the spin density only along the direction that is being tested, so a tilt of the spins away from that direction has no exchange field.", "The finest k-mesh has 1,296 points. The directions' energies are summed on it by tetrahedra, which have no smearing but converge more slowly with the k-mesh. The density, the spin and orbital moments and the elements' shares have a Gaussian smearing of 0.1 eV. The PAW data and the cutoff, of 561 eV, are the defaults of the DFT code."]}, "run_times": {"this_property": ["r²SCAN single point (20 atoms, 162 k-points, spin-polarised): 47 s on 8 vCPUs (Intel Xeon).", "NumPy and SciPy, dipolar sum over the spin density: 8 s on 8 vCPUs (Intel Xeon).", "r²SCAN single point with force-theorem magnetic anisotropy, continued from the converged state, 2 runs (20 atoms, 162 k-points, spin-polarised): 3.7 min and 10 min (1,296-point k-mesh for the non-self-consistent bands) on 8 vCPUs (Intel Xeon).", "Together these used 2.0 vCPU-hours."]}}